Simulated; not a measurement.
{"formula": "ScCu", "space_group": "Pm-3m", "property": "relaxed structure and ground state", "method": {"name": "B3LYP", "program": "dft", "in_general": "The crystal is relaxed with density functional theory in a plane-wave PAW code, using B3LYP, a hybrid functional that was fitted to molecules, with a fifth of exact exchange, with spin. DFT starts from a learned potential's guess (PET-MAD or PET-OMat) where that lies near the starting structure, and from the starting structure too where the guess goes far. A few collinear magnetic orders are tried wherever a moment survives, and the relaxation keeps the starting symmetry unless such an order lowers it. All this is at 0 K, for perfectly ordered crystals, without zero-point energy, spin–orbit coupling, a Hubbard U or long-range dispersion forces. Here r²SCAN relaxes each crystal first and searches its magnetic orders. B3LYP then relaxes it again on a coarser k-mesh, and its energy is corrected to the usual mesh by the change that r²SCAN shows between the two. In HSE06, where we tested it, that leaves an error of about 2 meV per atom in an insulator, and up to 20 in a metal. Where both functionals give a crystal no moments and a gap of over 0.15 eV, and r²SCAN shows that the coarser mesh displaces its structure, that is corrected in the same way."}, "notes": ["B3LYP began from r²SCAN's result, and ran on a coarser k-mesh. Its energy is corrected to the usual mesh by the change that r²SCAN shows between the two, which in a metal leaves it uncertain by 5 to 20 meV per atom."], "values": {"volume_Å3_per_atom": 17.72, "density_g_per_cm3": 5.09, "formation_energy_eV_per_atom": -0.322, "band_gap_eV": 0.0, "magnetic_order": "none"}, "structure": {"cell": {"a": 3.284}, "sites": [["Sc", "1a", 0, 0, 0], ["Cu", "1b", 0.5, 0.5, 0.5]], "relaxed_in": "B3LYP", "starting_structure": "a measured one from the Crystallography Open Database", "before_relaxation": {"space_group": "Pm-3m", "cell": {"a": 3.256}, "sites": [["Sc", "1a", 0, 0, 0], ["Cu", "1b", 0.5, 0.5, 0.5]]}}, "measured": ["Measured at an unlisted temperature: a = 3.256 Å (Transactions of the Metallurgical Society of AIME 224, 1082, 1962; COD 1523972). The relaxed volume is 2.6% larger."], "notes_on_the_results": {"notes": ["Relaxed ScCu: space group Pm-3m, 2 atoms in the primitive cell, 17.72 Å³ per atom, 5.09 g/cm³", "Neighbours: Sc has 8 Cu at 2.84 Å and 6 Sc at 3.28 Å. Cu has 8 Sc at 2.84 Å and 6 Cu at 3.28 Å.", "Formation energy: −0.322 eV per atom, from hcp Sc (space group P6_3/mmc, ferromagnetic in the lowest state that our search found in B3LYP, unlike the real metal) and fcc Cu (space group Fm-3m).", "Magnetism: no moments. No lower state with moments came from a search in r²SCAN.", "r²SCAN had relaxed the crystal to 16.95 Å³ per atom.", "Band gap (B3LYP): none, so it is a metal."]}, "run_times": {"this_calculation": ["r²SCAN single point, 11 runs: from 3 s (2 atoms, 1,458 k-points, light settings) to 7 s (4 atoms, 1,024 k-points, spin-polarised, light settings) on 4 vCPUs, summing to 55 s.", "r²SCAN relaxation (2 atoms, 2,916 k-points, 5 steps): 4 s on 4 vCPUs (Intel Xeon 6975P-C).", "r²SCAN relaxation (2 atoms, 6,912 k-points, 4 steps): 3 s on one H100 GPU.", "B3LYP relaxation (2 atoms, 1,372 k-points, 5 steps): 2.6 min on 16 vCPUs (Intel Xeon).", "Together these used 45 vCPU-minutes and 3 s of an H100."]}}